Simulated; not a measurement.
{"formula": "Li2MnO2", "space_group": "P-3m1", "property": "magnetic ordering temperature, exchange couplings and magnons", "method": {"name": "r²SCAN+U (U = 1.7 eV on Mn) fit to collinear orders' energies, with a classical Monte Carlo", "program": "The DFT code and UppASD 6.0.2", "known_error": "On oxides and fluorides with a U it was mostly too low, and came within a quarter of the measured ordering temperature for 7 of 9 in our first test but only 1 of 11 in a second, where it gave 0.1 to 2 times the measured one, and it was far too high for a ferromagnetic iodide."}, "notes": ["These values belong to the calculated collinear order, which may well not be the real one, and another order would have others.", "The couplings are from the energies of collinear orders, with the relaxed crystal held. 16 runs were made, in cells of up to 20 atoms. The k-meshes have 50 to 144 points. The order's distortion, which is averaged out of the structure, is left out of these runs too. It lowers the calculated order, so the model can understate that order's stability and its ordering temperature.", "The model leaves out anisotropy, which can hold a collinear order against a small gain.", "The Curie–Weiss temperature is much rougher than an ordering temperature, and can have the wrong sign where couplings compete.", "A coupling's neighbours are the number of such pairs that an atom of its first site has, on average.", "With the same couplings, quantum spins S would have mean-field and Curie–Weiss temperatures (S + 1)/S times as large as these classical ones.", "With a U the couplings and magnons may still be too strong. Classical spins order too low, which can hide that in the temperature.", "The remaining notes are on the crystal's structure and ground state.", "A non-collinear magnetic order, of which none was calculated, may be lower.", "In our tests on oxides of divalent Mn or Ni, the gap in r²SCAN with a U was mostly too narrow, by up to 1.8 eV.", "r²SCAN+U can choose the wrong magnetic order, or give one to a crystal that really has none."], "caution": "Some of these results are doubtful; see the notes after them.", "structure": {"cell": {"a": 3.169, "c": 5.268}, "sites": [["Li", "2d", "1/3", "2/3", 0.3703], ["Mn", "1a", 0, 0, 0], ["O", "2d", "1/3", "2/3", 0.7519]], "relaxed_in": "r²SCAN+U (U = 1.7 eV on Mn)", "starting_structure": "a measured one from the Crystallography Open Database"}, "values": {"neel_temperature_K": null, "mean_field_temperature_K": null, "curie_weiss_temperature_K": -114, "model_keeps_the_order": false, "magnon_bandwidth_meV": null, "mean_spins_with_what_they_induce_μB": {"Mn": 5.0}, "chief_couplings": [{"pair": "Mn–Mn", "distance_Å": 3.17, "neighbours": 6, "spins": "67% opposed", "J_meV": -4.56}, {"pair": "Mn–Mn", "distance_Å": 5.27, "neighbours": 2, "spins": "opposed", "J_meV": -0.29}, {"pair": "Mn–Mn", "distance_Å": 6.15, "neighbours": 12, "spins": "33% opposed", "J_meV": -0.07}, {"pair": "Mn–Mn", "distance_Å": 6.34, "neighbours": 6, "spins": "67% opposed", "J_meV": -0.1}]}, "ground_state": {"method": "r²SCAN+U", "program": "dft", "energy_above_hull_meV_per_atom": 6, "magnetic_order": "antiferromagnetic"}, "notes_on_the_results": {"notes": ["They are fitted to E = −Σ J e·e over pairs of unit vectors, so a positive J favours parallel spins. There are 5 couplings, out to 6.3 Å, which take in those of longer bonds. Of the couplings, 1 is too small to tell from none, and taken as none. The fit misses the energies by 0.12 meV per spin, where those energies span 20 meV per spin.", "All of one atom's couplings add up to: Mn +9.62 meV. In such a sum each counts as positive where it favours this order. In the model, parallel spins lie 19 meV per spin above this order, with the structure held.", "Cooled in UppASD, the model ends in a spiral or canted state, 2.3 meV per spin below this order. That gain is 32.0% of the cooled state's energy. In that state the Mn–Mn pairs at 3.17 Å that are parallel in this order have a mean cosine of −0.50, and the Mn–Mn pairs at 3.17 Å that are opposed in this order have a mean cosine of −0.50.", "In a classical Monte Carlo (UppASD) the cooled state orders at 21 K, against 55 K in mean field. Since that state isn't the collinear order that was calculated, neither of its temperatures is given as a value. In one direction its order has next to no stiffness, since its layers or chains are hardly coupled or since couplings cancel, and a lone layer or chain of such spins never quite orders. So the Monte Carlo's figure is only an estimate: the temperature at which the order spreads across the finite sample that was simulated, or across one of its layers. Whether and where the real crystal orders would depend on its anisotropy and on quantum fluctuations, which are left out.", "The remaining notes are on the crystal's structure and ground state.", "In its magnetic order, a distortion shifts atoms by up to 0.02 Å, which is averaged out in the structure that is given."]}, "run_times": {"this_property": ["r²SCAN+U single point, 16 runs (spin-polarised): from 8 s (10 atoms, 144 k-points) to 22 s (20 atoms, 63 k-points) on 4 vCPUs (AMD EPYC), summing to 3.7 min.", "UppASD, classical Heisenberg Monte Carlo temperature scan with the model's ground state (4 spins and 52 couplings per cell, supercells of some thousands of spins): 38 s on 16 vCPUs (AMD EPYC).", "Together these used 25 vCPU-minutes."]}}